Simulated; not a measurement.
{"formula": "Li2Mg3MnO6", "space_group": "C2/m", "property": "magnetic ordering temperature, exchange couplings and magnons", "method": {"name": "r²SCAN+U (U = 1.7 eV on Mn) fit to collinear orders' energies, with a classical Monte Carlo", "program": "The DFT code and UppASD 6.0.2", "known_error": "On oxides and fluorides with a U it was mostly too low, and came within a quarter of the measured ordering temperature for 7 of 9 in our first test but only 1 of 11 in a second, where it gave 0.1 to 2 times the measured one, and it was far too high for a ferromagnetic iodide."}, "notes": ["These values belong to the calculated collinear order, which may well not be the real one, and another order would have others.", "The couplings are from the energies of collinear orders, with the relaxed crystal held. 10 runs were made, in cells of up to 24 atoms. The k-meshes have 42 to 48 points.", "They are fitted to E = −Σ J e·e over pairs of unit vectors, so a positive J favours parallel spins. There are 5 couplings, out to 6.5 Å, which take in those of longer bonds. They have as many terms as there are energies, so nothing tests the fit.", "The model leaves out anisotropy, which can hold a collinear order against a small gain.", "The Curie–Weiss temperature is much rougher than an ordering temperature, and can have the wrong sign where couplings compete.", "A coupling's neighbours are the number of such pairs that an atom of its first site has, on average.", "With the same couplings, quantum spins S would have mean-field and Curie–Weiss temperatures (S + 1)/S times as large as these classical ones.", "With a U the couplings and magnons may still be too strong. Classical spins order too low, which can hide that in the temperature.", "The remaining notes are on the crystal's structure and ground state.", "In our tests on oxides, the gap in r²SCAN with a U missed measured ones by 0.5 eV on average, and was about as often too wide as too narrow.", "r²SCAN+U can choose the wrong magnetic order, or give one to a crystal that really has none."], "caution": "The crystal's structure or ground state is in some doubt; see the notes after the results.", "values": {"curie_temperature_K": null, "mean_field_temperature_K": null, "curie_weiss_temperature_K": 5.4, "model_keeps_the_order": false, "magnon_bandwidth_meV": null, "mean_spins_with_what_they_induce_μB": {"Mn": 3.0}, "chief_couplings": [{"pair": "Mn–Mn", "distance_Å": 5.0, "neighbours": 2, "J_meV": 0.18}, {"pair": "Mn–Mn", "distance_Å": 5.07, "neighbours": 4, "J_meV": 0.28}, {"pair": "Mn–Mn", "distance_Å": 5.1, "neighbours": 2, "J_meV": 0.12}, {"pair": "Mn–Mn", "distance_Å": 5.76, "neighbours": 2, "J_meV": -0.55}, {"pair": "Mn–Mn", "distance_Å": 6.46, "neighbours": 4, "J_meV": 0.19}]}, "structure": {"cell": {"a": 5.103, "b": 8.76, "c": 5, "beta": 110.5}, "sites": [["Li", "4g", 0, 0.1643, 0], ["Mg", "2c", 0, 0, 0.5], ["Mg", "4h", 0, 0.3302, 0.5], ["Mn", "2b", 0, 0.5, 0], ["O", "4i", 0.2719, 0, 0.2358], ["O", "8j", 0.2365, 0.3446, 0.2494]], "relaxed_in": "r²SCAN+U (U = 1.7 eV on Mn)", "starting_structure": "a calculated one from the Alexandria database"}, "ground_state": {"method": "r²SCAN+U", "program": "dft", "energy_above_hull_meV_per_atom": 45, "magnetic_order": "ferromagnetic", "kind_of_order_is_decided_in_this_method": false}, "notes_on_the_results": {"notes": ["All of one atom's couplings add up to: Mn +1.40 meV.", "Cooled in UppASD, the model ends in a spiral with a period of about 17 Å, 0.24 meV per spin below this order. That gain is 25.4% of the cooled state's energy. In that state the Mn–Mn pairs at 5.76 Å that are parallel in this order have a mean cosine of −0.44, and the Mn–Mn pairs at 6.46 Å that are parallel in this order have a mean cosine of +0.24.", "In a classical Monte Carlo (UppASD) the cooled state orders at 4.2 K, against 7.1 K in mean field. Since that state isn't the collinear order that was calculated, neither of its temperatures is given as a value.", "The remaining notes are on the crystal's structure and ground state.", "The magnetic order is undecided, since the lowest states are too close to rank with confidence.", "The gap depends on the order: in r²SCAN+U and on the same k-points, another state, with opposed spins and no net moment, has a gap that is 0.45 eV wider."]}, "run_times": {"this_property": ["r²SCAN+U single point, 6 runs (24 atoms, spin-polarised): from 20 s (42 k-points) to 31 s (48 k-points) on 4 vCPUs (Intel Xeon), summing to 2.5 min.", "r²SCAN+U single point, 4 runs (24 atoms, 48 k-points, spin-polarised): 9 to 14 s each on 16 vCPUs (Intel Xeon), summing to 44 s.", "UppASD, classical Heisenberg Monte Carlo temperature scan with the model's ground state (1 spin and 7 couplings per cell, supercells of some thousands of spins): 47 s on 16 vCPUs (Intel Xeon).", "Together these used 34 vCPU-minutes."]}}